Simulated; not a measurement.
{"material": "amorphous Hf₆₃Zr₃₇ oxide", "nominal_atomic_percent": {"Hf": 21.0, "O": 66.67, "Zr": 12.33}, "how_its_cells_were_made": "The learned potential PET-MAD-S 1.6 cooled 6 melts of about 100 atoms (starting temperature 4200 to 4400 K) at 93 to 98 K/ps, with its pressure corrected to DFT's, to 45% of their starting temperature, and then to 300 K in a few ps. VASP, in r²SCAN+rVV10 without spin, then relaxed each glass's atoms and volume at 0 K. Springs kept the hot anions from pairing. So fast a quench leaves more disorder than a real glass has, and the composition may really crystallise or unmix.", "cell": "Number 1 of 6. One cell's values scatter about the glass's.", "atoms_in_the_cell": {"Hf": 21, "O": 66, "Zr": 12}, "structure": {"method": "A learned potential's quench, last relaxed in r²SCAN+rVV10 by our DFT code.", "cubic_cell_side_angstrom": 10.694, "positions_angstrom": {"Hf": [[7.91, 7.54, 3.77], [2.69, 1.54, 9.27], [4.12, 2.17, 4.42], [9.0, 2.06, 6.98], [0.09, 10.27, 9.31], [3.36, 6.8, 6.47], [2.04, 7.42, 1.07], [2.82, 0.01, 2.16], [8.19, 0.72, 4.14], [6.05, 2.62, 9.42], [5.35, 9.25, 4.47], [9.02, 4.97, 9.16], [6.17, 0.78, 1.89], [8.69, 9.3, 7.05], [7.94, 8.36, 10.69], [9.48, 5.79, 1.61], [6.07, 7.45, 7.95], [0.65, 2.94, 0.98], [3.44, 4.87, 9.18], [9.05, 4.5, 4.46], [4.42, 3.59, 1.35]], "O": [[4.77, 9.27, 8.17], [3.35, 5.45, 5.04], [2.23, 8.21, 7.49], [5.12, 4.08, 8.18], [1.5, 9.1, 2.42], [9.2, 8.3, 5.37], [1.15, 9.81, 5.6], [5.71, 7.39, 3.54], [7.58, 7.05, 1.71], [2.15, 5.57, 7.54], [5.48, 3.6, 5.23], [7.28, 9.51, 3.83], [6.14, 2.44, 0.83], [7.53, 3.83, 9.65], [5.42, 6.3, 6.23], [0.85, 3.37, 3.0], [9.19, 2.37, 4.7], [10.43, 5.74, 7.9], [4.59, 5.29, 0.11], [3.78, 8.54, 5.48], [1.07, 8.62, 10.31], [2.37, 3.67, 0.75], [10.14, 4.37, 0.2], [7.44, 5.99, 8.03], [3.43, 0.19, 0.12], [5.77, 4.94, 2.25], [6.51, 9.74, 0.77], [4.26, 6.62, 8.38], [7.32, 5.63, 4.67], [6.83, 2.19, 7.49], [0.76, 1.4, 10.2], [9.35, 0.34, 8.11], [2.12, 3.31, 8.53], [3.67, 3.88, 3.27], [7.9, 0.34, 6.14], [9.57, 6.33, 3.67], [9.16, 6.71, 10.38], [9.56, 8.54, 2.6], [3.36, 6.36, 2.38], [0.27, 2.01, 6.43], [4.75, 0.28, 5.55], [2.47, 2.81, 5.38], [0.77, 6.12, 2.01], [9.35, 9.84, 0.07], [10.29, 8.65, 8.1], [4.13, 2.83, 10.06], [8.33, 0.71, 2.09], [3.95, 1.06, 7.73], [9.93, 3.27, 8.36], [6.57, 8.89, 6.4], [4.18, 1.69, 2.28], [3.88, 8.27, 0.75], [6.03, 7.6, 10.17], [2.56, 0.73, 4.04], [1.76, 10.68, 8.28], [0.33, 4.53, 5.18], [8.84, 4.17, 2.51], [0.96, 1.03, 1.97], [6.34, 1.45, 3.76], [1.47, 6.99, 4.74], [10.17, 0.06, 3.95], [7.64, 8.75, 8.69], [4.67, 10.0, 2.77], [5.99, 0.55, 9.37], [2.04, 6.21, 10.13], [8.44, 4.0, 6.44]], "Zr": [[0.78, 4.01, 7.13], [10.1, 10.34, 1.91], [2.8, 10.04, 6.64], [5.17, 5.36, 4.14], [1.87, 5.2, 3.65], [0.33, 8.49, 4.33], [5.29, 6.75, 1.33], [4.89, 9.55, 10.17], [5.87, 0.26, 7.32], [0.97, 7.19, 8.65], [0.84, 1.88, 4.47], [6.51, 4.48, 6.8]]}}, "density": {"method": "The volume that VASP's r²SCAN+rVV10 gave after the learned potential's quench.", "known_error": "It was 4% from the measured density (root mean square) in 45 oxide glasses and dense films.", "g_per_cm3": 8.01}, "thermal_conductivity": {"method": "Calculated by the harmonic theory of Allen and Feldman, in r²SCAN+rVV10 without spin, by our plane-wave PAW DFT code. That relaxed the cell's atoms again at its volume, to 0.003 eV/Å, and found its force constants by perturbation theory, at 500 eV and Γ. They were interpolated to 4×4×4 wavevectors, with the long-ranged forces of the Born charges. A mode's diffusivity sums its couplings to the others by the heat flux, and we gave that sum's delta function a Gaussian's standard deviation of 1.1 meV, which is four spacings of the lower half of the modes. The modes have Bose–Einstein statistics, and the structure is frozen at every temperature. Anharmonicity, the long free paths of sound waves, any electrons' heat and a film's interfaces are left out.", "known_error": "It usually reads low, and it failed its check on films. For about 55 bulk oxide glasses at room temperature, it gave a median 0.8 of the measured value, and 0.65 to 1.1 for eight in ten. About a quarter of those were measured as diffusivities, which we multiplied by our own heat capacities. For 19 oxide and nitride films the median was 0.8 too, but that range was 0.5 to 1.6, and it predicted the changes between one laboratory's films no better than assuming none. In–Zn and In–Ga–Zn oxides read 0.45 to 0.75, and no oxide of Hf or Zr could be checked. Other temperatures are nearly unchecked, and the cold values can be much lower still, as Si₃N₄'s was at 100 K.", "cautions": ["Some of these results are doubtful; see the notes after them."], "at_300_k_w_per_m_k": 0.885, "along_x_y_and_z_at_300_k_w_per_m_k": [0.864, 0.894, 0.896], "by_temperature_w_per_m_k": {"100 K": 0.42, "150 K": 0.593, "200 K": 0.723, "250 K": 0.818, "300 K": 0.885, "400 K": 0.968, "500 K": 1.01, "600 K": 1.04}, "notes_on_the_results": {"cautions": ["In this cell, some interpolated modes away from Γ are imaginary, and are left out."]}}, "dielectric_response": {"method": "Perturbation theory in r²SCAN+rVV10 by our DFT code, on a shifted 2×2×2 mesh, with the ions' part from the harmonic modes at Γ. One soft mode can dominate that part in a cell.", "known_error": "These weren't themselves checked against measurements. In 356 oxide cells both constants were a median 2% above those of a method in VASP, whose static constant erred by about 25% against measured oxides. That one was 1.6 to 1.8 times too high for five of nine films with much La or Zr, and only 0.4 to 0.6 of the four highest measured constants, those of Nb₂O₅, SrTa₂O₆, LaLuO₃ and a bismuth borate.", "electronic_dielectric_constant": 4.52, "static_dielectric_constant": 21.1, "mean_born_charges_e": {"Hf": 5.08, "O": -2.54, "Zr": 5.07}}, "run_times": ["r²SCAN+rVV10 relaxation, perturbation theory with a field and Allen–Feldman sums in our DFT code (99 atoms): 833 s on 16 vCPUs (AMD EPYC)."]}